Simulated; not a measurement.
{"material": "amorphous B₀.₉Al₀.₁O₁.₅ on Si", "family": "amorphous insulators on silicon, germanium and other cubic channels", "design": {"channel": "Si", "host": "B", "guest": "Al", "share": 0.1, "nitrogen": 0}, "what": "one cell of amorphous B₀.₉Al₀.₁O₁.₅", "formula": "Al5B47O78", "method": "Quenched from the melt with the learned potential PET-MAD, which also gave the vibrations, and relaxed with its cell in r²SCAN (our DFT code). The gap with vibrations is from one snapshot, so its difference from the gap at rest is noisy. A gap is at Γ. It passes over one filled level for every 20 anions, and up to as many empty ones that are spread over fewer than ten atoms. The optical permittivity is from r²SCAN in VASP.", "check_against_measurements": {"summary": "This method failed its check, against internal photoemission from one group on 12 channels and photoemission from seven groups on silicon. Between channels, a change in the insulator's conduction edge over the channel's valence edge was 0.68 eV off (root mean square), where 0.5 was allowed and predicting no change gives 0.70. A change of insulator was 0.69 eV off for electrons, against 0.64, and 0.87 for holes, against 0.92. Without silica, both were about twice as far off as predicting no change. Against internal photoemission, the conduction edges of insulators other than silica lay 0.5 eV too low on silicon, on average, and 0.5 eV too high on germanium. Barriers for holes were 0.7 eV too high on average, and Al₂O₃'s and HfO₂'s on silicon 0.9 to 2.3 eV too high. Nine of the alloy channels weren't compared, SiGe among them. The channel's gap, which the barrier for electrons subtracts, is unchecked, as are the density, the permittivity and the bonds.", "properties": {}}, "caveats": ["By our own rule, a cell is partly crystallised if its cations' strongest Bragg peak is over half a perfect crystal's. Glassy ones have 0.15 to 0.4 of it, and some lie between.", "The hybrid's gaps of these glasses can miss those of real films by about 2 eV either way. Silica's is 9.9 eV against a measured 8.9 (Afanas'ev and Stesmans, 2000)."], "quench_ps": 13.8, "partly_crystallised": false, "density_g_cm3": 1.647, "optical_permittivity_zz": 2.012, "gap_ev": {"r2scan": 6.184, "hse06": 7.277, "dielectric_dependent_pbe0": 10.543, "dielectric_dependent_pbe0_with_vibrations": 10.025}, "cations": {"Al": {"anions_around": 4.0, "median_bond_angstrom": 1.721}, "B": {"anions_around": 3.0, "median_bond_angstrom": 1.365}}, "largest_force_left_ev_angstrom": 0.054, "structure_from_learned_potential": {"lattice_angstrom": [[12.295, 0.0, 0.0], [0.0, 12.295, 0.0], [0.0, 0.0, 12.295]], "sites_fractional": [["B", 0.3165, 0.0235, 0.3428], ["O", 0.1171, 0.9633, 0.6486], ["O", 0.3458, 0.4298, 0.8036], ["B", 0.177, 0.9207, 0.7294], ["B", 0.5031, 0.9517, 0.3822], ["B", 0.436, 0.424, 0.0984], ["O", 0.8603, 0.9273, 0.425], ["O", 0.1614, 0.4042, 0.2856], ["B", 0.9715, 0.7692, 0.2444], ["O", 0.8337, 0.7966, 0.6478], ["O", 0.6409, 0.1308, 0.3839], ["B", 0.4419, 0.4896, 0.8103], ["O", 0.7923, 0.5656, 0.9584], ["O", 0.3974, 0.6915, 0.9633], ["B", 0.1289, 0.064, 0.3594], ["O", 0.5253, 0.8957, 0.2889], ["O", 0.0493, 0.6291, 0.4984], ["O", 0.8605, 0.0625, 0.0808], ["B", 0.2635, 0.4352, 0.7307], ["O", 0.5241, 0.447, 0.3489], ["O", 0.0523, 0.7677, 0.9591], ["O", 0.8855, 0.8378, 0.2572], ["B", 0.4374, 0.6253, 0.0436], ["O", 0.2338, 0.2047, 0.1264], ["O", 0.765, 0.3236, 0.6391], ["B", 0.8194, 0.8888, 0.3278], ["O", 0.5101, 0.0542, 0.7128], ["B", 0.0506, 0.8044, 0.8541], ["O", 0.9691, 0.4806, 0.5997], ["O", 0.4945, 0.6767, 0.1253], ["B", 0.5215, 0.9933, 0.8061], ["O", 0.5792, 0.9679, 0.4631], ["B", 0.8466, 0.965, 0.0289], ["B", 0.3084, 0.2529, 0.0585], ["B", 0.3606, 0.8684, 0.7843], ["B", 0.0785, 0.3884, 0.2096], ["O", 0.5273, 0.4153, 0.1596], ["B", 0.5505, 0.3844, 0.2637], ["B", 0.6522, 0.0487, 0.4584], ["O", 0.3256, 0.0926, 0.2554], ["B", 0.8328, 0.9912, 0.51], ["B", 0.9987, 0.2104, 0.7242], ["B", 0.7748, 0.5568, 0.2297], ["O", 0.0321, 0.2643, 0.8156], ["B", 0.2844, 0.4257, 0.5437], ["O", 0.7554, 0.9463, 0.9667], ["O", 0.9247, 0.888, 0.0349], ["O", 0.8893, 0.9382, 0.7648], ["Al", 0.8678, 0.3598, 0.149], ["O", 0.0144, 0.7083, 0.3281], ["O", 0.1108, 0.403, 0.9223], ["O", 0.3639, 0.3401, 0.0949], ["O", 0.6016, 0.0179, 0.8765], ["B", 0.393, 0.6829, 0.8532], ["O", 0.1369, 0.1359, 0.2744], ["B", 0.5534, 0.3278, 0.8337], ["B", 0.7261, 0.3253, 0.7467], ["B", 0.6835, 0.0302, 0.9485], ["B", 0.03, 0.5262, 0.5153], ["B", 0.4287, 0.3067, 0.58], ["Al", 0.582, 0.437, 0.4757], ["Al", 0.0519, 0.9537, 0.5251], ["O", 0.95, 0.4999, 0.7916], ["O", 0.3152, 0.2093, 0.9561], ["O", 0.2532, 0.4617, 0.4425], ["B", 0.7444, 0.6023, 0.4404], ["O", 0.0532, 0.8191, 0.4852], ["O", 0.0162, 0.7548, 0.1444], ["O", 0.4126, 0.5171, 0.0407], ["O", 0.7831, 0.6282, 0.1445], ["O", 0.7623, 0.6046, 0.3314], ["B", 0.7872, 0.1476, 0.0648], ["O", 0.022, 0.2435, 0.6223], ["O", 0.7812, 0.4489, 0.2144], ["O", 0.3202, 0.32, 0.5536], ["O", 0.7842, 0.368, 0.8269], ["B", 0.914, 0.0234, 0.7009], ["Al", 0.9741, 0.3397, 0.5379], ["B", 0.7632, 0.3098, 0.5294], ["O", 0.4393, 0.5985, 0.7988], ["O", 0.169, 0.3793, 0.7428], ["O", 0.6276, 0.2773, 0.7693], ["O", 0.2165, 0.9955, 0.3815], ["B", 0.6376, 0.2395, 0.3738], ["O", 0.7416, 0.0488, 0.5267], ["O", 0.8413, 0.6072, 0.6719], ["B", 0.1634, 0.4319, 0.3885], ["O", 0.8036, 0.2449, 0.1083], ["B", 0.0372, 0.7256, 0.435], ["O", 0.7142, 0.9116, 0.3036], ["O", 0.6382, 0.8055, 0.1614], ["B", 0.6261, 0.8681, 0.25], ["O", 0.6642, 0.3068, 0.4664], ["O", 0.9808, 0.3514, 0.2346], ["O", 0.6964, 0.1274, 0.0009], ["B", 0.745, 0.6223, 0.0377], ["O", 0.3408, 0.7599, 0.7929], ["B", 0.8963, 0.8303, 0.7334], ["O", 0.1319, 0.8691, 0.819], ["O", 0.9352, 0.1203, 0.7451], ["B", 0.451, 0.146, 0.6986], ["O", 0.5386, 0.4382, 0.8237], ["O", 0.9372, 0.406, 0.0154], ["B", 0.9187, 0.534, 0.6957], ["O", 0.8553, 0.3102, 0.4715], ["O", 0.4559, 0.907, 0.8271], ["O", 0.6795, 0.5343, 0.4969], ["O", 0.3769, 0.1796, 0.7771], ["O", 0.4945, 0.395, 0.5761], ["O", 0.288, 0.9335, 0.7313], ["O", 0.1102, 0.4179, 0.107], ["O", 0.4895, 0.2713, 0.9046], ["O", 0.6009, 0.2838, 0.2813], ["B", 0.2329, 0.145, 0.2175], ["B", 0.103, 0.3494, 0.8264], ["O", 0.9177, 0.0022, 0.5858], ["B", 0.9948, 0.8044, 0.0465], ["B", 0.3939, 0.221, 0.8789], ["O", 0.4022, 0.9882, 0.4008], ["Al", 0.8607, 0.4618, 0.8978], ["O", 0.4648, 0.2041, 0.6048], ["O", 0.2729, 0.4904, 0.632], ["O", 0.0452, 0.0561, 0.427], ["B", 0.8232, 0.6941, 0.6046], ["O", 0.7974, 0.6856, 0.4979], ["O", 0.6517, 0.6809, 0.0169], ["B", 0.5931, 0.7231, 0.1021], ["O", 0.0629, 0.4326, 0.4542], ["B", 0.0514, 0.4074, 0.0149], ["O", 0.9692, 0.7663, 0.7849]]}, "structure_after_r2scan": {"lattice_angstrom": [[13.552, 0.083, -0.32], [0.083, 12.245, -0.111], [-0.32, -0.111, 11.497]], "sites_fractional": [["B", 0.356, 0.0264, 0.3781], ["O", 0.121, 0.9657, 0.6507], ["O", 0.3468, 0.444, 0.832], ["B", 0.182, 0.9239, 0.7346], ["B", 0.5301, 0.9624, 0.3996], ["B", 0.4484, 0.4444, 0.0934], ["O", 0.884, 0.9582, 0.3851], ["O", 0.1337, 0.3646, 0.3234], ["B", 0.9348, 0.7589, 0.2286], ["O", 0.8428, 0.8056, 0.6366], ["O", 0.6783, 0.1383, 0.3712], ["B", 0.4348, 0.4995, 0.8209], ["O", 0.8066, 0.5483, 0.9995], ["O", 0.4271, 0.7204, 0.968], ["B", 0.1815, 0.0609, 0.3692], ["O", 0.5503, 0.907, 0.2978], ["O", 1.0, 0.64, 0.5126], ["O", 0.8418, 0.0098, 0.0512], ["B", 0.2702, 0.4487, 0.7508], ["O", 0.5331, 0.4446, 0.3403], ["O", 0.0432, 0.7974, 0.9584], ["O", 0.8556, 0.8284, 0.2344], ["B", 0.4624, 0.648, 0.05], ["O", 0.2914, 0.2179, 0.1506], ["O", 0.7595, 0.3262, 0.6567], ["B", 0.8207, 0.9041, 0.3075], ["O", 0.4739, 0.0755, 0.6868], ["B", 0.0594, 0.8183, 0.8454], ["O", 0.9273, 0.4845, 0.5966], ["O", 0.5278, 0.6868, 0.1346], ["B", 0.5047, 0.013, 0.7798], ["O", 0.6039, 0.9993, 0.4756], ["B", 0.8137, 0.9218, 0.9821], ["B", 0.3354, 0.2728, 0.0675], ["B", 0.3588, 0.8865, 0.7835], ["B", 0.0677, 0.3262, 0.2345], ["O", 0.5402, 0.4153, 0.1376], ["B", 0.5623, 0.3846, 0.2498], ["B", 0.6855, 0.0544, 0.4494], ["O", 0.3675, 0.0998, 0.2903], ["B", 0.8611, 0.008, 0.4865], ["B", 0.0187, 0.2239, 0.7143], ["B", 0.7798, 0.5063, 0.26], ["O", 0.0673, 0.2663, 0.8104], ["B", 0.2589, 0.4461, 0.5417], ["O", 0.7286, 0.9258, 0.9116], ["O", 0.8715, 0.8301, 0.9789], ["O", 0.9065, 0.9547, 0.7503], ["Al", 0.879, 0.3096, 0.156], ["O", 0.9719, 0.7026, 0.3232], ["O", 0.0945, 0.413, 0.9389], ["O", 0.3733, 0.3727, 0.0929], ["O", 0.5946, 0.0325, 0.8314], ["B", 0.4032, 0.701, 0.8526], ["O", 0.1932, 0.134, 0.2813], ["B", 0.5442, 0.3359, 0.8288], ["B", 0.7149, 0.3271, 0.765], ["B", 0.6738, 0.0216, 0.9065], ["B", 0.9808, 0.5358, 0.513], ["B", 0.4001, 0.3227, 0.5432], ["Al", 0.5714, 0.4328, 0.4845], ["Al", 0.0643, 0.9535, 0.5147], ["O", 0.9209, 0.4782, 0.8015], ["O", 0.3304, 0.2278, 0.957], ["O", 0.1736, 0.4848, 0.485], ["B", 0.7299, 0.5742, 0.4703], ["O", 0.043, 0.8201, 0.474], ["O", 0.9755, 0.7397, 0.1252], ["O", 0.4271, 0.5443, 0.0455], ["O", 0.7539, 0.5943, 0.1922], ["O", 0.7714, 0.5196, 0.3794], ["B", 0.7889, 0.1084, 0.0445], ["O", 0.0192, 0.2683, 0.6074], ["O", 0.8091, 0.4102, 0.2166], ["O", 0.3084, 0.3592, 0.4986], ["O", 0.7668, 0.3551, 0.8617], ["B", 0.9387, 0.0377, 0.6882], ["Al", 0.9411, 0.3451, 0.5239], ["B", 0.7493, 0.3081, 0.5405], ["O", 0.4324, 0.6075, 0.7988], ["O", 0.1806, 0.4033, 0.7644], ["O", 0.6189, 0.2949, 0.7658], ["O", 0.2643, 0.0055, 0.4158], ["B", 0.6507, 0.2434, 0.3669], ["O", 0.7724, 0.0435, 0.5183], ["O", 0.8394, 0.6238, 0.6993], ["B", 0.1118, 0.4304, 0.4104], ["O", 0.8205, 0.1965, 0.1035], ["B", 0.0063, 0.727, 0.434], ["O", 0.7226, 0.9303, 0.3122], ["O", 0.655, 0.8193, 0.1619], ["B", 0.6402, 0.8833, 0.2558], ["O", 0.6558, 0.3065, 0.4755], ["O", 0.9794, 0.288, 0.256], ["O", 0.7029, 0.1103, 0.9739], ["B", 0.7474, 0.6014, 0.0705], ["O", 0.3503, 0.7761, 0.789], ["B", 0.9118, 0.8449, 0.717], ["O", 0.1471, 0.8627, 0.8231], ["O", 0.9636, 0.1331, 0.7375], ["B", 0.4161, 0.1648, 0.67], ["O", 0.5235, 0.4459, 0.8242], ["O", 0.94, 0.3718, 0.027], ["B", 0.8936, 0.5316, 0.7075], ["O", 0.829, 0.2966, 0.4763], ["O", 0.4486, 0.9306, 0.8174], ["O", 0.6549, 0.533, 0.5271], ["O", 0.3616, 0.2106, 0.7574], ["O", 0.4753, 0.392, 0.563], ["O", 0.2813, 0.9478, 0.7406], ["O", 0.0988, 0.3461, 0.125], ["O", 0.4883, 0.2695, 0.8919], ["O", 0.6159, 0.2876, 0.267], ["B", 0.285, 0.1514, 0.2404], ["B", 0.1157, 0.3617, 0.8373], ["O", 0.944, 0.018, 0.5641], ["B", 0.9607, 0.7911, 0.0204], ["B", 0.3926, 0.2385, 0.8692], ["O", 0.435, 0.9738, 0.4284], ["Al", 0.8547, 0.4426, 0.9217], ["O", 0.4104, 0.2124, 0.5632], ["O", 0.2861, 0.4944, 0.6457], ["O", 0.093, 0.0422, 0.409], ["B", 0.8177, 0.6988, 0.6138], ["O", 0.7741, 0.6716, 0.5092], ["O", 0.6741, 0.6723, 0.0305], ["B", 0.6179, 0.7262, 0.1097], ["O", 0.0087, 0.448, 0.4377], ["B", 0.0434, 0.3747, 0.0288], ["O", 0.9897, 0.7856, 0.7592]]}, "run_times": ["r²SCAN and HSE06 on the channel's crystal in our DFT code (8 atoms): 26 s on 16 vCPUs (Intel Xeon).", "melt, quench and vibrations of the glass with PET-MAD, 6 runs (130 atoms): 1,109 to 1,446 s each on 4 vCPUs (Intel Xeon).", "r²SCAN relaxation of the glass in our DFT code, 6 runs (130 atoms): 233 to 2,054 s each on 16 vCPUs (AMD EPYC, Intel Xeon).", "levels of the glass in our DFT code, once with HSE06 and twice with dielectric-dependent PBE0, 6 runs (130 atoms): 219 to 491 s each on 16 vCPUs (AMD EPYC, Intel Xeon).", "melt and quench of the insulator on the channel with PET-MAD, 10 runs (249 atoms): 876 to 1,193 s each on 16 vCPUs (AMD EPYC, Intel Xeon).", "r²SCAN relaxation of the stack in our DFT code, 10 runs (249 atoms): 139 to 665 s each on 16 vCPUs (AMD EPYC, Intel Xeon)."]}